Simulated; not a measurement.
{"material": "amorphous SiO₂/largely crystalline HfO₂ with an oxide layer of 75% B and 25% Sm", "family": "dipole layers between amorphous silica and largely crystalline hafnia", "design": {"dopant": "Sm", "codopant": "B", "share": 75}, "added_cations_1e14_per_cm2": {"B": 5.44, "Sm": 1.81}, "method": "Learned potentials made this structure. NEP89 quenched the two films, and PET-MAD relaxed them, and then, with every mass set to 25 u, melted the middle of the stack at 5000 K, held it at 3200 K for 4.5 ps, cooled it to 1400 K in 9 ps and then to 100 K, and relaxed it. r²SCAN in our DFT code at 500 eV (PAW, Γ point, dipole correction) then relaxed it for up to 12 steps, towards 0.12 eV/Å. Atoms tagged 0 stayed where the potentials put them, and those tagged 2 moved as one body. The undoped stacks' and crystalline oxides' values were calculated beforehand in our DFT code, with the same PAW files. A threshold shift is the vacuum step of a blank, which is the same stack with a layer of HfO₂, less this stack's. The learned potential is poor for open 4f shells, so it melted Y in place of Sm, and only the DFT relaxation tells the two apart. There Sm is trivalent, with its 4f electrons held in the core, so their levels are left out of the gap.", "check_against_measurements": "This method missed its check: for six elements, differences between mean shifts were 0.32 V off, where 0.25 was allowed and predicting no change gives 0.44. That supports a large change's direction, and not its size. The other quantities are unchecked. No measured shift was compared for B. No measured shift was compared for Sm.", "limits": "There is no silicon channel, gate metal or fixed charge, and the layer was put at the interface by hand. The potentials have no explicit long-range electrostatics. PET-MAD's energies favour large dipoles more than r²SCAN's do, so it probably exaggerates differences between layers. The slab's free faces can set its gap. The melt's height is fixed by an assumed volume for each oxide, which the added thickness mostly repeats.", "note": "This is one small glass. Its step scatters from glass to glass by 0.6 to 1.2 V, depending on the layer, so only the mean of many is a prediction. A state's shares are as our DFT code divides it among the atoms, and another division would give other shares.", "caution": "Some of these results are doubtful; see the notes after them.", "zero_of_the_shifts": "The blank only adds HfO₂ to HfO₂, which should shift nothing, yet its vacuum step lies 0.26 ± 0.05 V from that of the stack with no layer, for an unknown cause. So the zero of these shifts is unsure by about that much, and those from the blank were mostly more negative than the measured ones. This layer's mean shift is negative from the blank and positive from the stack with no layer, so the calculation doesn't show which way it moves a threshold.", "threshold_shift_of_all_cells_V": {"mean": -0.208, "standard_error": 0.078, "cells": 127, "mean_from_the_stack_with_no_layer": 0.052}, "r2SCAN": {"vacuum_step_hafnia_less_silica_eV": -2.342, "slab_gap_eV": 3.147, "highest_filled_state_shares": {"O": 0.95, "Si": 0.04, "Hf": 0.0, "B": 0.0, "Sm": 0.01}, "lowest_empty_state_shares": {"O": 0.4, "Si": 0.0, "Hf": 0.6, "B": 0.0, "Sm": 0.0}, "threshold_shift_V": 0.481, "largest_force_left_eV_per_angstrom": 0.086, "dopants": {"B": {"effective_coordination_number": 3.03, "oxygen_bond_angstrom": 1.381, "share_of_its_oxygens_on_Si": 0.24, "share_of_its_oxygens_on_Hf": 0.65}, "Sm": {"effective_coordination_number": 5.38, "oxygen_bond_angstrom": 2.321, "share_of_its_oxygens_on_Si": 0.67, "share_of_its_oxygens_on_Hf": 0.25}}, "Si_O_Si_bridges": 43, "oxygens_on_one_Si": 10, "O_O_bonds": 0}, "structure_from_the_learned_potentials": {"cell_angstrom": [10.5, 10.5, 29.0], "elements": "O O O O Si O Si O O O O O Si O O Si Si Si O Si Si O O O Si O Si O O Si O O O Si O O O O O Si Si O O Si O O O O O Si Si O O O O O O Si Si O Si O O O Si Si O O Si O O Si O Hf Hf O O O O O O O O O O O O Hf O O Hf Hf O O O Hf Hf O O Hf O Hf Hf O Hf Hf Hf Hf O O Hf O Hf O O O O O O O O O O Hf O O O O Hf Hf Hf Hf O O O O Hf O Hf O O Hf O O B O Sm O B Sm O O O O O O O B O O B B B O", "tags": "01001111001000010100011011110001001000001110110010001011111100011010110121211222221112211222122211121112112111222212111121112122211212222221211111111111111111111111", "positions_angstrom": [[7.958, 3.794, 7.755], [6.306, 8.656, 10.076], [5.118, 6.359, 5.455], [9.864, 5.05, 6.204], [2.883, 9.655, 9.692], [0.593, 2.806, 9.738], [4.242, 5.744, 11.856], [4.827, 10.434, 12.233], [9.252, 0.925, 7.906], [0.346, 1.408, 5.773], [4.286, 5.997, 13.445], [6.62, 9.999, 7.769], [1.799, 3.466, 8.717], [5.679, 4.941, 7.544], [5.818, 0.955, 5.596], [1.727, 7.43, 11.378], [1.825, 1.175, 6.451], [6.003, 9.724, 13.044], [1.164, 7.209, 6.662], [4.845, 2.131, 6.146], [5.746, 4.946, 5.911], [6.461, 3.848, 9.788], [6.24, 2.201, 11.668], [1.703, 10.051, 6.456], [0.896, 1.409, 10.473], [6.593, 8.254, 12.559], [8.675, 3.922, 12.992], [4.679, 4.128, 11.731], [5.318, 7.782, 7.784], [0.31, 5.913, 7.236], [3.46, 8.271, 6.11], [0.932, 1.624, 12.063], [8.858, 8.914, 8.935], [5.643, 9.071, 8.718], [2.681, 8.721, 10.984], [2.117, 8.838, 8.535], [7.311, 4.863, 5.446], [4.976, 3.59, 5.394], [1.847, 2.175, 7.739], [2.095, 8.552, 6.936], [9.466, 7.488, 9.581], [7.346, 0.181, 12.928], [7.978, 0.689, 10.331], [9.296, 1.217, 6.277], [9.985, 4.775, 12.853], [3.083, 3.425, 9.669], [4.357, 10.012, 9.036], [9.771, 6.56, 8.261], [8.226, 7.024, 10.6], [6.4, 3.652, 8.228], [5.002, 7.804, 6.184], [8.697, 2.614, 5.701], [0.39, 7.459, 10.387], [8.28, 0.032, 5.727], [10.442, 0.176, 10.078], [5.621, 9.487, 14.648], [5.564, 6.377, 11.111], [9.049, 0.028, 9.255], [7.65, 1.3, 11.819], [2.83, 6.173, 11.194], [6.719, 10.214, 6.131], [3.318, 1.574, 5.873], [5.481, 2.404, 7.657], [6.845, 0.378, 16.549], [6.173, 9.492, 16.143], [8.514, 4.124, 6.258], [2.401, 0.677, 10.153], [6.064, 8.851, 5.507], [6.245, 3.826, 11.352], [8.191, 4.006, 14.555], [1.253, 4.799, 7.968], [6.739, 7.515, 11.124], [6.331, 2.441, 21.782], [9.297, 9.498, 19.449], [7.796, 2.439, 23.174], [8.811, 7.313, 14.829], [9.961, 4.241, 19.898], [1.078, 5.942, 21.785], [1.078, 9.446, 21.782], [1.081, 2.445, 21.791], [9.054, 9.455, 21.584], [3.842, 7.695, 23.541], [7.865, 7.962, 19.311], [10.206, 2.73, 17.814], [1.339, 4.748, 15.928], [6.648, 4.187, 23.604], [3.805, 9.456, 21.585], [2.395, 2.813, 15.506], [0.797, 2.424, 14.353], [3.84, 4.193, 23.551], [5.218, 7.69, 22.075], [7.801, 5.938, 23.173], [1.239, 7.162, 16.049], [1.403, 7.694, 23.594], [9.056, 2.442, 21.592], [5.212, 0.692, 22.074], [5.989, 4.169, 18.011], [2.852, 1.972, 13.407], [4.881, 2.428, 17.981], [10.462, 0.694, 22.076], [5.08, 0.491, 19.889], [6.28, 7.376, 18.26], [3.75, 9.378, 19.359], [6.654, 7.689, 23.6], [3.484, 5.94, 19.465], [6.316, 1.042, 18.349], [7.801, 9.443, 23.171], [3.396, 2.647, 19.349], [10.375, 0.703, 19.993], [2.732, 0.731, 18.798], [2.55, 5.942, 23.171], [6.328, 9.441, 21.785], [2.549, 2.443, 23.179], [9.088, 4.193, 23.548], [2.207, 4.309, 19.754], [1.396, 0.692, 23.603], [2.49, 3.168, 17.59], [2.535, 9.34, 17.601], [2.301, 5.969, 17.767], [7.311, 2.816, 18.804], [9.088, 0.691, 23.549], [10.352, 7.71, 19.967], [4.829, 4.202, 19.882], [9.036, 6.143, 19.516], [6.645, 0.692, 23.6], [2.508, 7.767, 19.571], [3.838, 0.694, 23.547], [1.4, 4.196, 23.606], [10.466, 7.694, 22.072], [9.196, 2.284, 19.406], [1.063, 7.818, 17.922], [10.464, 4.191, 22.08], [7.354, 5.595, 18.576], [9.055, 5.944, 21.588], [9.092, 7.696, 23.541], [3.808, 5.939, 21.588], [2.549, 9.446, 23.169], [3.805, 2.446, 21.593], [5.213, 4.188, 22.079], [10.226, 6.066, 17.962], [6.329, 5.937, 21.789], [0.865, 4.311, 18.077], [5.051, 7.728, 19.866], [7.972, 0.478, 19.256], [2.52, 0.236, 17.458], [7.369, 4.575, 12.192], [3.921, 1.831, 11.512], [6.528, 3.702, 16.189], [2.127, 6.013, 16.254], [0.128, 6.296, 14.25], [8.71, 2.389, 12.379], [3.801, 4.034, 14.784], [7.058, 8.078, 16.353], [3.321, 6.215, 15.542], [7.079, 5.871, 15.689], [1.221, 7.429, 12.872], [4.889, 5.932, 17.948], [3.819, 5.379, 14.598], [2.554, 0.916, 16.332], [10.188, 9.199, 17.759], [7.284, 4.504, 15.421], [1.478, 1.992, 13.266], [7.735, 7.063, 15.495], [5.298, 9.238, 17.625]]}, "structure_after_r2SCAN": {"cell_angstrom": [10.5, 10.5, 29.0], "elements": "O O O O Si O Si O O O O O Si O O Si Si Si O Si Si O O O Si O Si O O Si O O O Si O O O O O Si Si O O Si O O O O O Si Si O O O O O O Si Si O Si O O O Si Si O O Si O O Si O Hf Hf O O O O O O O O O O O O Hf O O Hf Hf O O O Hf Hf O O Hf O Hf Hf O Hf Hf Hf Hf O O Hf O Hf O O O O O O O O O O Hf O O O O Hf Hf Hf Hf O O O O Hf O Hf O O Hf O O B O Sm O B Sm O O O O O O O B O O B B B O", "tags": "01001111001000010100011011110001001000001110110010001011111100011010110121211222221112211222122211121112112111222212111121112122211212222221211111111111111111111111", "positions_angstrom": [[7.958, 3.794, 7.755], [6.38, 8.724, 10.055], [5.118, 6.359, 5.455], [9.864, 5.05, 6.204], [2.884, 9.663, 9.672], [0.604, 2.812, 9.738], [4.309, 5.825, 11.678], [4.879, 10.435, 12.014], [9.252, 0.925, 7.906], [0.346, 1.408, 5.773], [4.404, 6.189, 13.239], [6.62, 9.999, 7.769], [1.799, 3.466, 8.717], [5.679, 4.941, 7.544], [5.818, 0.955, 5.596], [1.779, 7.431, 11.294], [1.825, 1.175, 6.451], [6.015, 9.755, 12.881], [1.164, 7.209, 6.662], [4.845, 2.131, 6.146], [5.746, 4.946, 5.911], [6.485, 3.812, 9.786], [6.292, 2.269, 11.714], [1.703, 10.051, 6.456], [0.871, 1.396, 10.449], [6.594, 8.25, 12.51], [8.861, 4.008, 12.752], [4.735, 4.213, 11.671], [5.318, 7.782, 7.784], [0.31, 5.913, 7.236], [3.46, 8.271, 6.11], [0.979, 1.599, 12.036], [8.858, 8.914, 8.935], [5.643, 9.071, 8.718], [2.702, 8.755, 10.974], [2.117, 8.838, 8.535], [7.311, 4.863, 5.446], [4.976, 3.59, 5.394], [1.847, 2.175, 7.739], [2.095, 8.552, 6.936], [9.495, 7.503, 9.566], [7.386, 0.181, 12.83], [7.939, 0.754, 10.267], [9.296, 1.217, 6.277], [10.168, 4.786, 12.39], [3.111, 3.438, 9.625], [4.357, 10.012, 9.036], [9.771, 6.56, 8.261], [8.275, 7.037, 10.594], [6.4, 3.652, 8.228], [5.002, 7.804, 6.184], [8.697, 2.614, 5.701], [0.423, 7.499, 10.35], [8.28, 0.032, 5.727], [10.384, 0.18, 10.112], [5.577, 9.629, 14.482], [5.635, 6.407, 10.918], [9.02, 0.031, 9.242], [7.678, 1.345, 11.771], [2.892, 6.206, 11.011], [6.719, 10.214, 6.131], [3.318, 1.574, 5.873], [5.481, 2.404, 7.657], [6.992, 0.593, 16.226], [6.275, 9.711, 15.899], [8.514, 4.124, 6.258], [2.347, 0.674, 10.05], [6.064, 8.851, 5.507], [6.299, 3.874, 11.349], [8.645, 4.432, 14.365], [1.253, 4.799, 7.968], [6.792, 7.546, 11.062], [6.591, 2.702, 21.486], [9.55, 9.758, 19.139], [8.056, 2.7, 22.878], [8.912, 7.572, 14.548], [10.215, 4.494, 19.618], [1.338, 6.203, 21.489], [1.338, 9.707, 21.485], [1.34, 2.706, 21.495], [9.314, 9.716, 21.288], [4.102, 7.956, 23.244], [8.13, 8.215, 19.0], [10.42, 2.982, 17.529], [1.561, 4.96, 15.71], [6.908, 4.448, 23.308], [4.065, 9.717, 21.289], [2.563, 3.031, 15.28], [0.871, 2.685, 14.222], [4.1, 4.454, 23.255], [5.478, 7.951, 21.779], [8.06, 6.2, 22.877], [1.453, 7.368, 15.797], [1.663, 7.955, 23.297], [9.316, 2.704, 21.296], [5.472, 0.953, 21.778], [6.245, 4.423, 17.653], [2.908, 2.163, 13.285], [5.12, 2.704, 17.635], [10.722, 0.956, 21.78], [5.313, 0.8, 19.595], [6.518, 7.605, 18.009], [3.993, 9.618, 19.074], [6.913, 7.951, 23.304], [3.736, 6.166, 19.186], [6.536, 1.3, 18.027], [8.06, 9.704, 22.874], [3.681, 2.878, 19.066], [10.607, 0.962, 19.699], [2.97, 0.965, 18.54], [2.81, 6.203, 22.874], [6.587, 9.702, 21.489], [2.809, 2.704, 22.883], [9.348, 4.455, 23.251], [2.476, 4.534, 19.525], [1.656, 0.953, 23.307], [2.696, 3.372, 17.37], [2.756, 9.58, 17.34], [2.506, 6.192, 17.544], [7.527, 3.065, 18.509], [9.347, 0.952, 23.253], [10.613, 7.96, 19.668], [5.105, 4.445, 19.576], [9.275, 6.402, 19.221], [6.905, 0.953, 23.303], [2.779, 8.007, 19.296], [4.098, 0.956, 23.251], [1.66, 4.457, 23.309], [10.725, 7.956, 21.776], [9.41, 2.534, 19.104], [1.307, 8.064, 17.635], [10.724, 4.452, 21.783], [7.566, 5.832, 18.361], [9.315, 6.206, 21.292], [9.352, 7.957, 23.245], [4.068, 6.2, 21.292], [2.809, 9.707, 22.873], [4.065, 2.708, 21.297], [5.472, 4.449, 21.783], [10.425, 6.286, 17.662], [6.589, 6.199, 21.492], [1.1, 4.545, 17.862], [5.316, 7.978, 19.6], [8.224, 0.72, 18.87], [2.723, 0.473, 17.207], [7.439, 4.631, 12.154], [3.947, 1.914, 11.308], [6.889, 3.839, 15.867], [2.341, 6.245, 16.016], [0.141, 6.212, 14.106], [8.766, 2.419, 12.329], [4.019, 4.233, 14.62], [7.18, 8.309, 16.091], [3.562, 6.418, 15.372], [7.284, 6.074, 15.526], [1.353, 7.372, 12.802], [5.125, 6.176, 17.66], [4.012, 5.577, 14.411], [2.73, 1.14, 16.078], [10.432, 9.441, 17.46], [7.608, 4.744, 15.193], [1.524, 2.14, 13.166], [7.868, 7.305, 15.246], [5.482, 9.489, 17.408]]}, "notes_on_the_results": {"known_limit": "Where our DFT code holds a lanthanide's 4f shell in the core, it uses pslibrary's PAW files with an added f projector. That projector was set by agreement with VASP, so a repeat in VASP isn't wholly independent. "}, "run_times": ["melt and quench of 2 cells with the learned potential PET-MAD, 64 runs (164 atoms): 2,184 to 7,458 s each on 4 vCPUs (AMD EPYC, Intel Xeon).", "r²SCAN relaxation in our DFT code, 128 runs (164 atoms): 127 to 865 s each on 16 vCPUs (AMD EPYC, Intel Xeon).", "HSE06 single point in our DFT code, 4 runs (164 atoms): 640 to 742 s each on 16 vCPUs (AMD EPYC, Intel Xeon)."]}